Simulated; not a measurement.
{"material": "amorphous SiO₂/largely crystalline HfO₂ with an oxide layer of 75% Ho and 25% Ge", "family": "dipole layers between amorphous silica and largely crystalline hafnia", "design": {"dopant": "Ho", "codopant": "Ge", "share": 25}, "added_cations_1e14_per_cm2": {"Ge": 1.81, "Ho": 5.44}, "method": "Learned potentials made this structure. NEP89 quenched the two films, and PET-MAD relaxed them, and then, with every mass set to 25 u, melted the middle of the stack at 5000 K, held it at 3200 K for 4.5 ps, cooled it to 1400 K in 9 ps and then to 100 K, and relaxed it. r²SCAN in our DFT code at 500 eV (PAW, Γ point, dipole correction) then relaxed it for up to 12 steps, towards 0.12 eV/Å. Atoms tagged 0 stayed where the potentials put them, and those tagged 2 moved as one body. The undoped stacks' and crystalline oxides' values were calculated beforehand in our DFT code, with the same PAW files. A threshold shift is the vacuum step of a blank, which is the same stack with a layer of HfO₂, less this stack's. The learned potential is poor for open 4f shells, so it melted Y in place of Ho, and only the DFT relaxation tells the two apart. There Ho is trivalent, with its 4f electrons held in the core, so their levels are left out of the gap.", "check_against_measurements": "This method missed its check: for six elements, differences between mean shifts were 0.32 V off, where 0.25 was allowed and predicting no change gives 0.44. That supports a large change's direction, and not its size. The other quantities are unchecked. No measured shift was compared for Ge. No measured shift was compared for Ho.", "limits": "There is no silicon channel, gate metal or fixed charge, and the layer was put at the interface by hand. The potentials have no explicit long-range electrostatics. PET-MAD's energies favour large dipoles more than r²SCAN's do, so it probably exaggerates differences between layers. The slab's free faces can set its gap. The melt's height is fixed by an assumed volume for each oxide, which the added thickness mostly repeats.", "note": "This is one small glass. Its step scatters from glass to glass by 0.6 to 1.2 V, depending on the layer, so only the mean of many is a prediction. A state's shares are as our DFT code divides it among the atoms, and another division would give other shares.", "caution": "Some of these results are doubtful; see the notes after them.", "zero_of_the_shifts": "The blank only adds HfO₂ to HfO₂, which should shift nothing, yet its vacuum step lies 0.26 ± 0.05 V from that of the stack with no layer, for an unknown cause. So the zero of these shifts is unsure by about that much, and those from the blank were mostly more negative than the measured ones.", "threshold_shift_of_all_cells_V": {"mean": -0.332, "standard_error": 0.077, "cells": 127, "mean_from_the_stack_with_no_layer": -0.067}, "r2SCAN": {"vacuum_step_hafnia_less_silica_eV": -1.928, "slab_gap_eV": 3.815, "highest_filled_state_shares": {"Si": 0.03, "O": 0.96, "Hf": 0.0, "Ho": 0.01, "Ge": 0.0}, "lowest_empty_state_shares": {"Si": 0.0, "O": 0.41, "Hf": 0.58, "Ho": 0.0, "Ge": 0.0}, "threshold_shift_V": 0.327, "largest_force_left_eV_per_angstrom": 0.095, "dopants": {"Ge": {"effective_coordination_number": 4.55, "oxygen_bond_angstrom": 1.824, "share_of_its_oxygens_on_Si": 0.11, "share_of_its_oxygens_on_Hf": 0.78}, "Ho": {"effective_coordination_number": 4.61, "oxygen_bond_angstrom": 2.218, "share_of_its_oxygens_on_Si": 0.57, "share_of_its_oxygens_on_Hf": 0.39}}, "Si_O_Si_bridges": 42, "oxygens_on_one_Si": 12, "O_O_bonds": 0}, "structure_from_the_learned_potentials": {"cell_angstrom": [10.5, 10.5, 29.0], "elements": "Si Si Si Si O Si O O O O O O O O Si O Si O O O O Si Si O Si O Si Si O Si O Si O O Si O O Si Si O Si O O O Si O Si O O O O O O O O Si O O O Si O O O O O O Si O O O Si O O O O Hf Hf Hf O O Hf O Hf O Hf O O Hf O O Hf Hf O O Hf Hf O O Hf Hf O O O O Hf O O Hf O Hf O O Hf O O O O O O O Hf O O O O Hf Hf O O O O O Hf Hf O O O O O O O O Hf Hf O Ho O O Ho Ho O O O Ge O Ge O O O Ho O Ho O O Ho", "tags": "101101010100101010011001100100000010100100011100110111110010110101011110122222222111122111122121111111221112212121212212111211212211122212122222111111111111111111111", "positions_angstrom": [[7.064, 9.91, 10.42], [0.029, 0.477, 6.153], [6.07, 2.089, 11.47], [1.951, 0.432, 9.809], [0.359, 4.674, 5.514], [8.513, 3.737, 11.459], [9.82, 3.483, 7.536], [9.662, 2.893, 12.2], [0.684, 6.24, 7.723], [6.994, 0.7, 11.475], [0.181, 1.954, 5.501], [3.672, 9.9, 7.805], [0.323, 5.071, 10.309], [10.15, 7.222, 5.524], [4.777, 3.899, 9.441], [7.643, 7.976, 5.602], [10.326, 6.082, 9.079], [6.54, 6.491, 7.401], [8.519, 3.264, 5.233], [5.817, 10.209, 9.421], [0.408, 0.285, 13.369], [5.299, 6.483, 8.412], [2.772, 0.63, 7.203], [2.581, 1.768, 13.713], [1.922, 0.584, 12.822], [7.267, 3.893, 7.455], [9.726, 9.904, 8.674], [3.941, 2.663, 13.572], [4.418, 3.445, 7.904], [9.18, 8.419, 6.029], [9.658, 9.838, 5.353], [4.358, 3.107, 6.334], [4.987, 6.878, 5.322], [2.139, 1.494, 8.432], [0.606, 6.374, 11.322], [1.559, 10.446, 6.361], [2.611, 9.617, 13.104], [0.732, 6.16, 6.093], [6.57, 6.749, 5.812], [4.904, 7.876, 9.167], [3.713, 6.039, 5.985], [9.44, 8.628, 7.648], [3.912, 6.239, 7.589], [5.6, 2.624, 10.024], [4.42, 9.422, 9.152], [2.131, 6.151, 11.776], [8.556, 4.02, 8.41], [9.779, 0.637, 7.597], [3.484, 4.152, 13.102], [8.371, 5.292, 11.762], [2.232, 6.563, 5.592], [4.773, 1.881, 12.38], [5.668, 5.268, 9.397], [5.89, 0.061, 17.75], [8.41, 3.312, 9.855], [5.366, 9.398, 16.638], [7.074, 5.351, 5.162], [8.817, 5.601, 8.733], [7.131, 3.074, 12.171], [9.993, 3.36, 5.924], [0.091, 7.382, 10.057], [1.781, 1.117, 11.262], [3.708, 4.437, 5.637], [0.647, 10.014, 9.457], [3.584, 1.677, 6.245], [10.318, 7.061, 12.579], [7.146, 3.866, 5.83], [3.651, 4.37, 10.525], [3.237, 9.927, 10.156], [8.51, 10.081, 9.701], [3.531, 5.292, 11.916], [5.812, 2.971, 5.6], [2.506, 4.745, 17.431], [0.756, 6.642, 23.785], [7.759, 6.642, 23.778], [4.259, 0.023, 22.308], [6.008, 2.688, 23.408], [7.758, 0.025, 22.309], [6.008, 4.158, 22.015], [9.51, 6.687, 21.822], [9.507, 2.687, 23.415], [8.467, 2.09, 14.971], [2.57, 6.433, 16.299], [3.806, 2.751, 19.419], [2.553, 1.154, 19.675], [6.009, 6.686, 21.822], [9.509, 4.159, 22.024], [6.035, 6.93, 19.729], [2.236, 7.501, 17.965], [3.896, 5.602, 20.079], [7.892, 9.498, 18.32], [7.759, 5.273, 22.305], [7.754, 3.835, 23.835], [0.89, 5.536, 20.118], [0.758, 5.275, 22.311], [7.688, 4.132, 18.525], [4.349, 0.336, 20.224], [7.701, 8.004, 19.751], [0.766, 9.296, 18.163], [2.459, 4.238, 19.263], [4.86, 2.624, 14.883], [0.433, 5.7, 15.921], [2.505, 1.439, 21.825], [2.507, 9.411, 22.024], [9.702, 1.75, 19.602], [0.741, 0.312, 20.259], [0.758, 8.178, 19.898], [0.756, 0.025, 22.311], [6.01, 1.435, 21.825], [6.401, 6.202, 16.209], [2.504, 6.69, 21.827], [9.271, 5.634, 17.972], [4.258, 5.274, 22.306], [9.272, 2.92, 17.878], [4.26, 6.64, 23.781], [8.421, 7.08, 15.629], [9.507, 9.41, 22.019], [4.259, 3.833, 23.833], [2.261, 0.042, 18.07], [6.009, 9.408, 22.018], [5.969, 1.504, 19.63], [7.532, 0.216, 19.964], [7.853, 5.47, 20.191], [0.758, 1.393, 23.786], [6.202, 5.667, 18.176], [9.607, 6.729, 19.719], [2.508, 2.687, 23.411], [7.839, 2.736, 20.009], [7.757, 9.084, 23.836], [0.755, 9.085, 23.836], [4.501, 8.158, 19.736], [9.477, 8.034, 18.095], [2.715, 7.386, 19.902], [2.507, 7.938, 23.412], [4.259, 9.082, 23.835], [0.758, 3.835, 23.838], [3.988, 8.822, 16.129], [7.758, 1.392, 23.785], [6.482, 7.572, 14.38], [4.257, 1.391, 23.78], [2.508, 4.16, 22.022], [9.507, 1.438, 21.828], [6.008, 7.936, 23.408], [9.507, 7.936, 23.408], [9.642, 0.129, 18.364], [9.523, 3.76, 15.921], [7.463, 4.426, 16.231], [6.996, 8.544, 11.207], [4.196, 8.011, 13.838], [6.49, 1.889, 15.973], [1.068, 2.716, 19.464], [4.6, 6.418, 12.342], [8.656, 9.177, 13.657], [7.625, 8.885, 15.05], [6.342, 8.146, 17.236], [9.863, 6.93, 16.638], [4.515, 6.116, 15.746], [6.08, 10.024, 15.222], [0.472, 8.38, 16.214], [0.701, 8.582, 13.972], [8.32, 9.794, 16.363], [8.907, 1.13, 13.103], [6.277, 2.696, 18.021], [2.333, 7.206, 14.47], [7.955, 7.193, 12.502]]}, "structure_after_r2SCAN": {"cell_angstrom": [10.5, 10.5, 29.0], "elements": "Si Si Si Si O Si O O O O O O O O Si O Si O O O O Si Si O Si O Si Si O Si O Si O O Si O O Si Si O Si O O O Si O Si O O O O O O O O Si O O O Si O O O O O O Si O O O Si O O O O Hf Hf Hf O O Hf O Hf O Hf O O Hf O O Hf Hf O O Hf Hf O O Hf Hf O O O O Hf O O Hf O Hf O O Hf O O O O O O O Hf O O O O Hf Hf O O O O O Hf Hf O O O O O O O O Hf Hf O Ho O O Ho Ho O O O Ge O Ge O O O Ho O Ho O O Ho", "tags": "101101010100101010011001100100000010100100011100110111110010110101011110122222222111122111122121111111221112212121212212111211212211122212122222111111111111111111111", "positions_angstrom": [[7.05, 9.864, 10.329], [0.029, 0.477, 6.153], [5.985, 2.014, 11.431], [1.949, 0.434, 9.784], [0.359, 4.674, 5.514], [8.454, 3.701, 11.44], [9.82, 3.483, 7.536], [9.62, 2.925, 12.22], [0.684, 6.24, 7.723], [6.851, 0.588, 11.442], [0.181, 1.954, 5.501], [3.672, 9.9, 7.805], [0.258, 5.053, 10.304], [10.15, 7.222, 5.524], [4.759, 3.9, 9.425], [7.643, 7.976, 5.602], [10.32, 6.077, 9.064], [6.54, 6.491, 7.401], [8.519, 3.264, 5.233], [5.845, 10.182, 9.292], [0.259, 0.298, 13.254], [5.299, 6.483, 8.412], [2.772, 0.63, 7.203], [2.479, 1.699, 13.675], [1.787, 0.571, 12.746], [7.267, 3.893, 7.455], [9.726, 9.904, 8.674], [3.797, 2.638, 13.489], [4.418, 3.445, 7.904], [9.18, 8.419, 6.029], [9.658, 9.838, 5.353], [4.358, 3.107, 6.334], [4.987, 6.878, 5.322], [2.139, 1.494, 8.432], [0.534, 6.361, 11.294], [1.559, 10.446, 6.361], [2.419, 9.576, 12.959], [0.732, 6.16, 6.093], [6.57, 6.749, 5.812], [4.862, 7.861, 9.18], [3.713, 6.039, 5.985], [9.44, 8.628, 7.648], [3.912, 6.239, 7.589], [5.568, 2.612, 10.003], [4.419, 9.415, 9.136], [2.064, 6.167, 11.719], [8.556, 4.02, 8.41], [9.779, 0.637, 7.597], [3.284, 4.107, 13.013], [8.178, 5.228, 11.746], [2.232, 6.563, 5.592], [4.67, 1.862, 12.322], [5.658, 5.261, 9.396], [5.662, 0.064, 17.478], [8.394, 3.286, 9.839], [5.15, 9.434, 16.336], [7.074, 5.351, 5.162], [8.817, 5.601, 8.733], [7.115, 2.922, 12.135], [9.993, 3.36, 5.924], [0.084, 7.38, 10.028], [1.719, 1.149, 11.207], [3.708, 4.437, 5.637], [0.663, 9.985, 9.435], [3.584, 1.677, 6.245], [10.161, 6.991, 12.513], [7.146, 3.866, 5.83], [3.591, 4.355, 10.462], [3.269, 9.973, 10.157], [8.532, 10.135, 9.722], [3.434, 5.261, 11.848], [5.812, 2.971, 5.6], [2.236, 4.448, 17.07], [0.501, 6.54, 23.438], [7.504, 6.539, 23.431], [4.004, -0.08, 21.961], [5.753, 2.585, 23.061], [7.503, -0.078, 21.962], [5.753, 4.056, 21.669], [9.256, 6.584, 21.476], [9.252, 2.585, 23.068], [8.299, 2.024, 14.785], [2.307, 6.16, 15.965], [3.591, 2.611, 19.109], [2.308, 1.016, 19.329], [5.754, 6.583, 21.476], [9.254, 4.056, 21.677], [5.742, 6.854, 19.399], [1.967, 7.263, 17.569], [3.658, 5.459, 19.734], [7.617, 9.427, 18.049], [7.504, 5.17, 21.958], [7.499, 3.733, 23.489], [0.67, 5.434, 19.767], [0.504, 5.172, 21.964], [7.44, 4.067, 18.208], [4.093, 0.212, 19.886], [7.412, 7.914, 19.452], [0.457, 9.268, 17.869], [2.228, 4.079, 18.933], [4.709, 2.678, 14.792], [0.173, 5.64, 15.596], [2.25, 1.336, 21.479], [2.252, 9.308, 21.677], [9.434, 1.685, 19.288], [0.502, 0.174, 19.906], [0.506, 8.06, 19.541], [0.501, -0.077, 21.964], [5.755, 1.333, 21.478], [6.185, 6.175, 15.882], [2.25, 6.587, 21.48], [9.06, 5.564, 17.635], [4.003, 5.171, 21.96], [9.042, 2.873, 17.592], [4.005, 6.537, 23.434], [8.19, 7.048, 15.313], [9.252, 9.307, 21.672], [4.004, 3.73, 23.487], [1.999, -0.067, 17.712], [5.754, 9.305, 21.672], [5.686, 1.438, 19.301], [7.279, 0.145, 19.676], [7.608, 5.381, 19.856], [0.503, 1.29, 23.439], [5.99, 5.64, 17.831], [9.341, 6.64, 19.379], [2.253, 2.584, 23.064], [7.592, 2.666, 19.694], [7.502, 8.981, 23.489], [0.5, 8.982, 23.49], [4.179, 8.028, 19.377], [9.181, 7.967, 17.8], [2.409, 7.21, 19.514], [2.252, 7.835, 23.065], [4.004, 8.98, 23.488], [0.503, 3.733, 23.491], [3.776, 8.914, 15.808], [7.503, 1.29, 23.438], [6.245, 7.631, 14.132], [4.002, 1.288, 23.433], [2.253, 4.057, 21.675], [9.253, 1.336, 21.482], [5.754, 7.833, 23.061], [9.252, 7.834, 23.062], [9.365, 0.075, 18.075], [9.299, 3.733, 15.648], [7.26, 4.392, 15.924], [6.992, 8.439, 10.996], [3.94, 7.992, 13.681], [6.341, 1.834, 15.743], [0.835, 2.593, 19.166], [4.521, 6.349, 12.286], [8.502, 9.188, 13.442], [7.404, 8.914, 14.79], [6.098, 8.152, 16.924], [9.623, 6.887, 16.33], [4.288, 6.109, 15.46], [5.901, 10.094, 14.953], [0.15, 8.389, 15.944], [0.493, 8.597, 13.788], [8.087, 9.785, 16.123], [8.773, 1.112, 12.954], [6.018, 2.681, 17.73], [2.078, 7.189, 14.288], [7.814, 7.154, 12.407]]}, "notes_on_the_results": {"known_limit": "Where our DFT code holds a lanthanide's 4f shell in the core, it uses pslibrary's PAW files with an added f projector. That projector was set by agreement with VASP, so a repeat in VASP isn't wholly independent. "}, "run_times": ["melt and quench of 2 cells with the learned potential PET-MAD, 64 runs (165 atoms): 2,125 to 6,753 s each on 4 vCPUs (AMD EPYC, Intel Xeon).", "r²SCAN relaxation in our DFT code, 128 runs (165 atoms): 125 to 867 s each on 16 vCPUs (AMD EPYC, Intel Xeon).", "HSE06 single point in our DFT code, 4 runs (165 atoms): 452 to 1,089 s each on 16 vCPUs (AMD EPYC, Intel Xeon)."]}